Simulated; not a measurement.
{"formula": "MnRh5Ga4", "space_group": "P4/mmm", "property": "orbital make-up of the electronic states", "method": {"name": "r²SCAN, with Löwdin's projections of the states", "program": "our DFT code", "known_error": "In our tests on 61 crystals, our DFT code and VASP agreed within 0.05 eV on a centre and 1 point on a share nine times in ten, but another choice of orbitals often changes a share by 10 to 60% of itself, and typically moves a centre by 0.1 eV, or by 0.3 for an early metal's d and 0.7 for a metal's p."}, "notes": ["Our DFT code projects the states on free atoms' orbitals, made orthogonal by Löwdin's method, and our own script averages over energy, so counts and shares are approximate.", "A shell's centre is the mean energy of the middle 80% of its filled states, over all its element's atoms, and its marks are the means around their 10% and 90% points. Its count includes its share of the bonds, so a formally empty shell has one too.", "Energies are from the Fermi level, and states are counted down to −12 eV, or −17 for Ga 4s and Ga 4p. A shell may have gaps between its marks, so its centre is a mean and needn't be a level. Weight in a distant band can pull a mark far out, and the centre too.", "Densities of states are of both spins, and are converged to about 5%, except beside narrow peaks and in dips. Those at the Fermi level are averaged over about 0.1 eV, so beside a steep edge they take in its tail.", "The rest of the states lies in shells that aren't named, such as most elements' outer s, or in no orbital, as between the atoms. Most metals' empty p shells aren't projected on, so their neighbours' counts and shares take in part of that weight.", "The remaining notes are on the crystal's structure and ground state.", "r²SCAN can give a metal moments that are too large, or that the real one lacks, and can choose the wrong order."], "structure": {"cell": {"a": 3.012, "c": 15.033}, "sites": [["Mn", "1a", 0, 0, 0], ["Rh", "1d", 0.5, 0.5, 0.5], ["Rh", "2h", 0.5, 0.5, 0.1057], ["Rh", "2h", 0.5, 0.5, 0.3025], ["Ga", "2g", 0, 0, 0.1981], ["Ga", "2g", 0, 0, 0.3997]], "relaxed_in": "r²SCAN", "starting_structure": "a calculated one from the Alexandria database"}, "values": {"filled_shells": {"Mn 3d": {"electrons_per_atom": 5.5, "centre_eV": -2.83, "lower_mark_eV": -4.7, "upper_mark_eV": -1.0}, "Rh 4d": {"electrons_per_atom": 8.4, "centre_eV": -3.03, "lower_mark_eV": -5.4, "upper_mark_eV": -1.3}, "Ga 4s": {"electrons_per_atom": 1.0, "centre_eV": -8.1, "lower_mark_eV": -10.2, "upper_mark_eV": -4.6}, "Ga 4p": {"electrons_per_atom": 2.1, "centre_eV": -4.71, "lower_mark_eV": -8.6, "upper_mark_eV": -1.7}}, "states_at_the_fermi_level_per_eV_per_atom": 0.19, "mean_states_per_eV_per_atom_in_ranges_from_the_fermi_level": {"−1.5 to 0 eV": 0.48, "−0.3 to 0 eV": 0.18, "0 to 0.3 eV": 0.25, "0 to 1.5 eV": 0.43}, "shares_at_the_fermi_level_percent": {"Rh 4d": 57, "Ga 4p": 20, "Ga 4s": 8, "Mn 3d": 6, "the rest": 9}, "states_at_the_fermi_level_per_eV_per_atom_of_its_element": {"Mn 3d": 0.12, "Rh 4d": 0.22, "Ga 4s": 0.039, "Ga 4p": 0.095}}, "ground_state": {"method": "r²SCAN", "program": "our DFT code", "energy_above_hull_meV_per_atom": 30, "magnetic_order": "ferromagnetic"}, "notes_on_the_results": {"notes": ["Within 1.5 eV of the Fermi level the density of states, per eV and atom and averaged over about 0.1 eV, is highest (1.05) at the lower end of that range. Within 1.5 eV of the Fermi level it is lowest (0.18) at −0.15 eV."]}, "run_times": {"this_property": ["Our DFT code, r²SCAN single point with density of states (10 atoms, 432 k-points, 2,420-point k-mesh for the density of states, spin-polarised): 44 s on 16 vCPUs (AMD EPYC)."]}}